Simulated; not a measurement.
{"property": "XPS core-level shifts at a defect", "host": "wurtzite ZnO", "formula": "ZnO", "space_group": "P6_3mc", "defect": "Y on a site of Zn", "symbol": "Y_Zn(+1)", "charge": 1, "series": ["Core-level shifts of the host's atoms around a guest on a site of Zn in wurtzite ZnO"], "method": "Every value is calculated by DFT, and not measured, in the plane-wave PAW program VASP 6.6.1. The cell has 140 sites, on a lattice from r²SCAN in our DFT code, with one mean-value k-point, a cutoff of 410 eV, a finer grid for the density than usual and the PAW files O, Y_sv and Zn. The start is the lowest state of this charge in an earlier search of many sites, shapes and spins, in r²SCAN and HSE06. Its relaxation is in the meta-GGA r²SCAN, as a closed shell. That state's bonds, charges and core levels are used to choose at most three atoms, within 5.5 Å of the defect. On that structure, r²SCAN, the screened hybrid HSE06 and the GGA PBEsol give each one's binding energy as the difference of two total energies (ΔSCF), without and with a whole core hole. Its electron leaves the cell, the valence electrons relax, and the atoms and the other core electrons are held. The hole has no spin, and there is no spin–orbit coupling. Such an energy holds a constant of the PAW file, so only its shift is given, from a reference in the same supercell. Our own code aligns each cell with the perfect one by its far atoms' core levels, and takes out the potential of a charged defect's images, as Kumagai and Oba's point charges (Phys. Rev. B 89, 195205) in the crystal's calculated static permittivity. Bader charges are from critic2, with the smooth valence density summed in the whole density's basins, so they can differ from all-electron ones. The warm-ups start from neutral atoms' density, which in a charged cell draws a harmless warning from VASP's mixer (BRMIX).", "definitions": "A positive shift is to a higher binding energy. It's that between two peaks of one sample, with one Fermi level, in the limit of few defects. A defect that moves the Fermi level also moves all the peaks together, which isn't counted. A charged defect's own potential is counted, with no screening by free carriers or by a nearby defect of the other sign. The initial-state part is from the Kohn–Sham core level in the ground state, and the screening part is the rest, which is negative where the electrons screen the hole better than at the reference. The final state is the one that an SCF with a closed shell reached, and there are no satellites, widths or intensities. Few atoms lie beside a dilute defect, so a shift doesn't show that its peak could be seen. A small v is a vacancy.", "lab_check": "This method missed its lab check, whose mark was a mean miss of 25%. On 36 shifts of a host's atom with one or two known bonds changed, r²SCAN's mean miss was 0.63 eV, or 56% of the measured shifts' mean size (59% in HSE06 and 52% in PBEsol). Of the 34 that were measured at 0.3 eV or more, it gave 33 the right sign and 1 almost no shift, but it gave the smaller shift of Si–H in silicon the wrong sign. All are lines of O, C, Si, Ge or As, so no metal's line was checked, and none was measured at a lone defect in a bulk crystal. They are of the same bond at a surface, at an interface or in a film, where its strain, screening and charge differ. Our shift was too large in 13 of the 14 where our defect was charged (mostly O–H), and too small in 15 of the 22 where it was neutral. On 6 shifts between two forms of a guest, mostly in heavily doped or implanted samples, r²SCAN's mean miss was 2.55 eV (89%), with every sign right. Most of that miss is from two shifts in SiO₂ between forms of opposite charge, which it made about 2.5 times too large.", "known_error": "In our tests in r²SCAN, a cell about twice as large moved 35 shifts at 16 charged defects by a mean 0.02 eV (1.5% of their mean size) and at most 0.08, and 12 shifts at 6 neutral ones by a mean 0.04 eV (6%) and at most 0.15, at a deep defect in silicon. A cutoff of 600 eV with harder PAW files for the light elements moved 20 shifts by a mean 0.01 eV (0.7%). Like atoms' core levels in the perfect cells differ by up to 0.04 eV, and mostly by under 0.01, so a shift of under 0.1 eV means little. Searching 47 defects again, with three times the random moves, found a state that was over 0.1 eV lower at 5 of their 154 stable charges (3%), all in oxides.", "notes": ["Y's own line isn't given, as this defect is the reference for Y's other forms in this crystal."], "lines": [{"line": "O 1s", "atom": "O5", "which": "the O whose bonds the defect changes most, or one of several such, which is on or near a site of its own, 2.2 Å from the nearest part of the defect", "neighbours_in_r²SCAN": "3 Zn at 2.00 Å and 1 Y at 2.15 Å", "Bader_charge_in_r²SCAN_e": -1.32, "against": "the line of O in the perfect crystal", "shift_eV": {"r²SCAN": 0.55, "HSE06": 0.6, "PBEsol": 0.5}, "agreement_between_methods": "The three methods agree on the sign. They span 0.10 eV, or 18% of their mean size.", "parts_in_r²SCAN_eV": {"initial_state": 0.5, "screening": 0.05}, "alignment_and_images_included_in_r²SCAN_eV": 0.43, "reference_sites_in_r²SCAN": [{"neighbours": "4 Zn at 1.97 to 1.98 Å", "Bader_charge_e": -1.27}]}, {"line": "O 1s", "atom": "O6", "which": "of the O at and around the defect, the one with the largest initial-state shift, which is on or near a site of its own, 3.0 Å from the nearest part of the defect", "neighbours_in_r²SCAN": "4 Zn at 2.00 to 2.06 Å and 1 Y at 2.97 Å", "Bader_charge_in_r²SCAN_e": -1.3, "against": "the line of O in the perfect crystal", "shift_eV": {"r²SCAN": 0.57, "HSE06": 0.6, "PBEsol": 0.52}, "agreement_between_methods": "The three methods agree on the sign. They span 0.08 eV, or 14% of their mean size.", "parts_in_r²SCAN_eV": {"initial_state": 0.68, "screening": -0.11}, "alignment_and_images_included_in_r²SCAN_eV": 0.42, "reference_sites_in_r²SCAN": [{"neighbours": "4 Zn at 1.97 to 1.98 Å", "Bader_charge_e": -1.27}]}, {"line": "Zn 2p", "atom": "Zn9", "which": "of the Zn at and around the defect, the one with the largest initial-state shift, which is on or near a site of its own, 3.2 Å from the nearest part of the defect", "neighbours_in_r²SCAN": "4 O at 1.94 to 2.01 Å", "Bader_charge_in_r²SCAN_e": 1.27, "against": "the line of Zn in the perfect crystal", "shift_eV": {"r²SCAN": 0.53, "HSE06": 0.55, "PBEsol": 0.5}, "agreement_between_methods": "The three methods agree on the sign. They span 0.05 eV, or 9% of their mean size.", "parts_in_r²SCAN_eV": {"initial_state": 0.57, "screening": -0.04}, "alignment_and_images_included_in_r²SCAN_eV": 0.42, "reference_sites_in_r²SCAN": [{"neighbours": "4 O at 1.97 to 1.98 Å", "Bader_charge_e": 1.27}]}], "structure_in_r²SCAN": {"shape": "One Y lies on a 4-fold site of Zn, with 5 O at 2.13 to 2.97 Å.", "largest_force_eV_per_Å": 0.03, "triplet_above_the_closed_shell_at_this_structure_and_k_point_eV": 2.07, "nearest_and_most_shifted_atoms": {"columns": "atom, x, y and z (Å from the defect's middle), Bader charge (e), and initial-state shift (eV; O 1s and Zn 2p) from its own site in the perfect crystal, or for one of the defect's own atoms from its reference", "rows": ["Y1 0.000 0.000 0.000 +2.15 –", "O2 -1.773 1.028 -0.570 -1.32 +0.43", "O3 1.773 1.029 -0.570 -1.32 +0.43", "O4 -0.001 -2.050 -0.572 -1.32 +0.43", "O5 -0.001 0.002 2.152 -1.32 +0.50", "O6 -0.001 0.003 -2.965 -1.30 +0.68", "Zn7 1.695 0.984 -2.574 +1.27 +0.57", "Zn8 -1.696 0.984 -2.574 +1.27 +0.57", "Zn9 -0.001 -1.958 -2.577 +1.27 +0.57", "Zn10 -3.332 0.004 0.115 +1.27 +0.51", "Zn11 3.333 0.005 0.115 +1.27 +0.52", "Zn12 1.666 -2.893 0.109 +1.27 +0.52", "Zn13 1.668 2.892 0.117 +1.27 +0.51", "Zn14 -1.670 2.891 0.117 +1.27 +0.51", "Zn15 -1.669 -2.894 0.108 +1.27 +0.51", "Zn16 -0.001 -1.903 2.762 +1.27 +0.51", "Zn17 1.646 0.958 2.771 +1.27 +0.52"]}, "primitive_cell_Å": ["3.2354 0.0000 0.0000", "-1.6177 2.8020 0.0000", "0.0000 0.0000 5.2115"], "supercell_matrix": [[2, 4, -1], [1, -3, -1], [-4, -3, -1]], "nearest_image_Å": 12.4}, "run_times": ["r²SCAN relaxation in VASP, with core levels and a triplet's single point (140 atoms): 929 s on 16 vCPUs (AMD EPYC).", "r²SCAN relaxation of the perfect cell in VASP, with core levels (140 atoms): 606 s on 16 vCPUs (AMD EPYC).", "r²SCAN single point in VASP, and its Bader charges in critic2, 2 runs (140 atoms): 460 to 525 s each on 16 vCPUs (AMD EPYC, Intel Xeon).", "r²SCAN single points without a core hole and with each, in VASP, from a semilocal warm-up, 3 runs (140 atoms): 648 to 1,633 s each on 16 vCPUs (AMD EPYC).", "HSE06 single point without a core hole, in VASP, from a semilocal warm-up, 2 runs (140 atoms): 999 to 1,433 s each on 16 vCPUs (AMD EPYC, Intel Xeon).", "HSE06 single point with a core hole, in VASP, from a semilocal warm-up, 5 runs (140 atoms): 1,057 to 1,996 s each on 16 vCPUs (AMD EPYC, Intel Xeon).", "PBEsol single points without a core hole and with each, in VASP, from a semilocal warm-up, 3 runs (140 atoms): 512 to 894 s each on 16 vCPUs (AMD EPYC).", "PBEsol single point without a core hole, in VASP, from a semilocal warm-up (140 atoms): 241 s on 16 vCPUs (AMD EPYC)."]}